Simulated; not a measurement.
{"formula": "Cu2HgSiS4", "space_group": "Pmn2_1", "property": "point defect", "of": {"defect": "N on S's site", "site": ["S", "2a", 0, 0.3576, 0.0893]}, "method": {"name": "DD-RSH-CAM supercell at one k-point, with the atoms held where r²SCAN left them after a search in PBEsol, and corrected for its size", "program": "VASP 6.6.1, with our DFT code for the band gap and the permittivities, and pydefect 0.10.1 for the correction", "known_error": "Four deep acceptors' levels were 0.4 to 1.2 eV deeper than measured."}, "notes": ["Only the nearest neighbours are listed, so longer bonds may be left out.", "The remaining notes are on the crystal's structure and ground state.", "r²SCAN puts Cu's and Ag's filled d levels too high, so such a compound's gap is typically 0.6 to 1.1 eV too narrow, and can close."], "caution": "Some of these results are doubtful; see the notes after them.", "structure": {"cell": {"a": 7.609, "b": 6.447, "c": 6.266}, "sites": [["Cu", "4b", 0.2489, 0.1734, 0], ["Hg", "2a", 0, 0.3478, 0.4948], ["Si", "2a", 0, 0.6813, 0.0055], ["S", "2a", 0, 0.3576, 0.0893], ["S", "2a", 0, 0.7116, 0.6647], ["S", "4b", 0.2228, 0.8407, 0.1362]], "relaxed_in": "r²SCAN", "starting_structure": "a calculated one from the Materials Project"}, "values": {"host_band_gap_eV": 2.14, "stable_charges": [0, -1], "further_charges_may_be_stable": true, "transition_levels": [{"charges": "0/-1", "above_valence_band_eV": 1.27, "below_conduction_band_eV": 0.87}]}, "ground_state": {"method": "r²SCAN", "program": "our DFT code", "energy_above_hull_meV_per_atom": 0, "magnetic_order": "none"}, "notes_on_the_results": {"notes": ["Charges from +1 to −1 were calculated, in a supercell of 64 atoms whose images lie 11.8 Å apart. There, at one mean-value k-point, away from Γ, VASP relaxed eight defect structures with PBEsol, and then, with r²SCAN, the best at each charge that the defect held. A relaxation stops, often at its first step in the second functional, once it is predicted to gain under 4 meV more in the first or 8 meV in the second, and that gain is counted. One that runs out of steps may have up to 50 meV left. The size correction (after Kumagai and Oba) uses a static permittivity of 10.2 to 15.0 by axis. Of three sites it is on the one that is lowest at a charge of −1, by 0.01 and 0.03 eV in PBEsol. Its other charges were started only there, and on another site its levels may differ.", "VASP then ran DD-RSH-CAM on three of the defect's structures and on the perfect cell, with the atoms held. Those are the states that were stable in r²SCAN or might become so, and the hybrid hasn't tested any other charge. The valence-band top is the perfect cell's highest level, moved by r²SCAN's step from its k-point to the true top, and the gap of 2.1 eV is DD-RSH-CAM's by our DFT code. These values leave out spin–orbit coupling, which hardly changes the ground state's gap. DD-RSH-CAM's share of exact exchange falls from 100% at short range to 12% at long range, which is the inverse of the crystal's electronic permittivity, and is half way between at 0.4 Å. In our tests DD-RSH-CAM gives Cu₂O its measured gap, but makes those of CuCl, CuBr and CuI 0.5 to 0.8 eV too wide.", "As the Fermi level rises through the gap, the defect's charge goes from 0 to −1. (0/−1) lies 1.27 eV above the valence-band top and 0.87 eV below the conduction-band bottom. No positive state was found to be stable in the gap (but no starting structure put a second hole into the first one's distortion).", "Counting from the valence-band top, the study from r²SCAN's energies, in HSE06's gap of 1.6 eV, has (0/−1) at 0.52 eV. That puts (0/−1) 1.12 eV below HSE06's conduction-band bottom. That study's energy at a charge of 0 isn't plain r²SCAN's, whose self-interaction tends to spread a carrier. The trapped hole's energy is taken from its orbital, as calculated in the same structure without that carrier.", "At a charge of −1, it has 1 Si at 1.69 Å, 2 Cu at 1.99 Å and 1 Hg at 2.21 Å, where S had 1 Si at 2.15 Å, 2 Cu at 2.30 Å and 1 Hg at 2.54 Å. At a charge of 0, with one unpaired electron and 78% of the atoms' spin on one Cu, it has 1 Si at 1.71 Å, 2 Cu at 1.94 Å and 1 Hg at 2.28 Å, where S had 1 Si at 2.15 Å, 2 Cu at 2.30 Å and 1 Hg at 2.54 Å.", "At a charge of 0, DD-RSH-CAM leaves a force of 1.0 eV/Å, net of any in the perfect cell, on an atom, so that state might gain up to some tenths of an eV by relaxing. With self-interaction taken out, the study in r²SCAN traps a hole 0.52 eV from the valence-band top, at a charge of 0. Methods can differ by half an eV or more on such a carrier, even on one structure."]}, "run_times": {"this_property": ["Our DFT code, r²SCAN DFPT permittivity and Born charges with their ground state (16 atoms, 120 k-points, 504-point k-mesh for the density and further k-points of its own for the field's response): 2.1 min on 16 vCPUs (AMD EPYC).", "Our DFT code, RPA@r²SCAN dielectric matrix at one q-point with its ground state (16 atoms, 2 k-points, 1,283 empty bands, 150 eV screening cutoff): 33 s on 16 vCPUs (AMD EPYC).", "Our DFT code, DD-RSH-CAM single point (16 atoms, 54 k-points): 2.3 min on 16 vCPUs (AMD EPYC).", "Our DFT code, DD-RSH-CAM's screened stand-in single point with band energies (16 atoms, 54 k-points, bands at 2 k-points): 2.5 min on 16 vCPUs (AMD EPYC).", "Our DFT code, r²SCAN single point (16 atoms, 36 k-points): 13 s on 4 vCPUs (AMD EPYC).", "Our DFT code, HSE06 single point with band energies (16 atoms, 54 k-points, bands at 2 k-points): 2.4 min on 16 vCPUs (AMD EPYC).", "Our DFT code, r²SCAN single point with band energies (16 atoms, 64 k-points, bands at 4 k-points): 13 s on 4 vCPUs (AMD EPYC).", "Our DFT code, r²SCAN DFPT Γ-point phonons, permittivity and Born charges with their ground state (16 atoms, 120 k-points, 504-point k-mesh for the density and further k-points of its own for the field's response): 3.1 min on 16 vCPUs (AMD EPYC).", "pydefect, finite-size charge corrections, 12 runs: 2 s each on 4 vCPUs, summing to 24 s.", "Its runs, timed or not, include those on the perfect crystal, and the semilocal search for the defect's structures."]}}